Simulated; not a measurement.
{"property": "adsorption energy", "adsorbate": "AlMe3", "adsorbate_name": "trimethylaluminium", "adsorbate_formula": "C3H9Al", "surface": "bare Pd(111)", "series": ["Adsorption of the methylaluminium chlorides on bare Pd(111), changing the number of Cl", "Adsorption of compounds of Al on bare Pd(111), changing the ligands", "Adsorption of the compounds MMe3 on bare Pd(111), changing the central atom M", "Adsorption of AlMe3 on the close-packed faces of bare metals, changing the metal"], "definition": "The energy of the slab with one adsorbate, less those of the relaxed clean slab and the free adsorbate, so that a negative one means binding. It has no zero-point, thermal or spin–orbit term.", "method": "Plane-wave PAW DFT, with a dipole correction and Gaussian smearing of 0.2 eV, extrapolated to none. r²SCAN+rVV10 relaxed the slabs at a cutoff of 570 eV with a shifted 2×2 mesh, and their energies are single points with a shifted 3×3 mesh. rev-vdW-DF2 and vdW-DF2 each relaxed the lowest structure and its references again, with no search of its own (so a looser form may be lower in it) and with the slab scaled to its own lattice, at 510 eV (570 for vdW-DF2). The free adsorbate is in a box, at Γ with 0.01 eV of smearing, relaxed from a conformer that the learned potential OrbMol chose. The DFT code's cutoffs are the middle of a smooth edge, and its single points have its search for lower electronic states. The slab's runs have no spin, though r²SCAN+rVV10 would lower the clean one's free energy at this smearing by 0.43 eV by making it magnetic, which is probably an artefact.", "slab": "The slab was cut from the bulk crystal, with 4 atomic layers. The lowest 2 are held at the bulk's places. Its cell has 64 Pd, and one adsorbate on one side, which is 0.95 per nm².", "search": "The learned potential PET-MAD with D3 and another learned potential proposed poses from 240 starts and 48 further moves. DFT took a few steps in 7 trials, and went on to relax 5. The search was for the whole molecule, and didn't look for its reactions, whose products may lie much lower. Starts were put in contact, so a barrier may lie between the gas and a structure here.", "known_errors": "Against 16 measured energies of NH₃ and small organic molecules on Cu, Ag, Au and Pt, r²SCAN+rVV10 failed our check. It missed them by 0.22 eV on average (31% of their mean), always binding too strongly, and changes between like cases by 0.22 eV (42%). The other methods' errors in the energies were 11% in rev-vdW-DF2, 34% in vdW-DF2 and 55% in RPBE (4 cases). None of those adsorbates had Al. Against the RPA on its own structures, on Cu, Ru, Mo and TiN, r²SCAN+rVV10 bound molecules more strongly by 0.42 eV on average (44%, in 38 cases), and atoms and radicals by 0.45 eV (12%, in 17). rev-vdW-DF2 did so by 21% and 13%. In 70 random cases, two searches that were at least as thorough as this one differed by over 0.05 eV in five (by up to 1.2 eV, or about 50%), and in a sixth only one of them found a minimum with the molecule whole. So a lower structure is missed in a few per cent or more. In 25 cases, 1.3 to 2 times the area moved the energy by 0.02 eV on average (1%), and 0.19 at most. On ten metallic faces two more held layers moved CO's and O's energies by 0.06 eV on average (2%), and by 0.13 at most.", "notes": ["The energies count from a single molecule, but its vapour can be largely dimers or larger clusters, from which it would bind less strongly."], "doubts": ["Some of these results are doubtful; see the notes after them."], "adsorption_energy_eV": {"r²SCAN+rVV10": -2.38, "rev-vdW-DF2": -2.02, "vdW-DF2": null}, "why_null": {"vdW-DF2": "It didn't keep this form in that functional. It is split into CH3Al (bonded to the surface's Pd) and 2 × CH3 (bonded to the surface's Pd). Within the adsorbate 2 Al–C bonds opened."}, "agreement": "The 2 functionals agree on the sign. They span 0.36 eV, or 15% of r²SCAN+rVV10's value.", "the_same_from_half_of_Al2Me6_eV": {"r²SCAN+rVV10": -1.82, "rev-vdW-DF2": -1.58, "vdW-DF2": null}, "in_r²SCAN+rVV10": {"geometry": {"about": "A bond here is a distance within 0.4 Å of the sum of two covalent radii, or 0.3 Å with H.", "binding": "Its Al is bonded to 3 Pd of the surface; 2 of its C are each bonded to 1 Pd of the surface.", "bonds_to_the_surface": {"adsorbate Al (which had bonds to 3 C) to surface Pd": {"ang": [2.4, 2.46, 2.46], "bond_index_ICOBI": [0.43, 0.31, 0.31]}, "adsorbate C (which had bonds to 1 Al and 3 H) to surface Pd": {"ang": [2.13, 2.13], "bond_index_ICOBI": [0.46, 0.46]}}, "height_of_its_lowest_Al_over_the_outermost_Pd_ang": 1.88, "its_most_changed_bonds_free_and_adsorbed_ang": {"Al–C": [[1.953, 2.322], [1.953, 2.315], [1.953, 1.949]]}, "angles_free_and_adsorbed_deg": {"at its bonded Al": [[120.0, 120.0, 120.0], [99.4, 99.7, 105.4]]}, "largest_move_in_the_slab_but_for_H_ang": {"Pd": 0.19}, "shortest_distance_to_its_periodic_images_ang": 6.08}, "parts_of_the_energy_eV": {"straining_the_slab": 0.16, "straining_the_adsorbate": 3.4, "between_its_periodic_images_without_the_slab": -0.01, "joining_the_two_in_those_shapes": -5.93}, "rVV10's_term_within_the_whole_eV": -0.57, "bader_charges_e": {"net_on_the_adsorbate's_atoms": 0.94, "at_its_closest_bonds_before_and_after": {"adsorbate Al (which had bonds to 3 C)": [2.35, 2.28], "adsorbate C (which had bonds to 1 Al and 3 H)": [-0.75, -0.37], "surface Pd": [-0.03, -0.41]}}, "dipole_of_the_free_adsorbate_debye": 0.0, "work_function_clean_and_covered_eV": [5.33, 4.62], "d_band_centre_of_the_clean_site_from_the_fermi_level_eV": {"Pd": -1.82}, "structure": {"about": "In Å, from the slab's nearest atom, with z along the outward normal.", "cell_ang": [[11.004, 0.0, 0.0], [-5.502, 9.529, 0.0], [0.0, 0.0, 28.0]], "adsorbate": ["Al 0.19 -1.75 1.71", "C 1.05 -2.24 3.40", "H 0.50 -1.90 4.28", "H 2.05 -1.80 3.44", "H 1.16 -3.32 3.46", "C -1.90 -2.67 2.06", "H -1.77 -1.85 2.78", "H -1.52 -3.60 2.50", "H -2.99 -2.75 1.97", "C -0.07 0.53 2.06", "H -0.72 0.00 2.77", "H 0.92 0.66 2.50", "H -0.54 1.51 1.96"], "nearest_atoms_of_the_slab": ["Pd 0.00 0.00 0.00", "Pd -1.42 -2.46 0.00", "Pd 1.43 -2.47 -0.21", "Pd -1.39 2.35 -0.20", "Pd -4.15 -2.43 -0.20", "Pd 1.40 2.34 -0.20", "Pd -2.75 -4.85 -0.20", "Pd 0.01 -4.83 -0.17", "Pd 2.77 -0.06 -0.17", "Pd -2.78 -0.04 -0.18", "Pd 0.00 4.71 -0.19"]}}, "as_the_other_functionals_relaxed_it": {"rev-vdW-DF2": {"lattice_longer_by_percent": 0.6, "bond_from_its_Al_to_Pd_ang": 2.4}}, "orbital_levels_from_the_vacuum_eV": {"about": "An empty level within 1.2 eV of the vacuum is left out.", "r²SCAN+rVV10": {"free_adsorbate": {"highest_filled": -6.51}}}, "notes_on_the_results": {"doubts": ["It counts as whole, but has 2 Al–C bonds stretched by over 18%, and so has gone part of the way to a reaction."]}, "runs_below": "They are those on the slab with its adsorbate, and any that ran out of memory. The references' had like inputs, and are left out with their warnings. The first steps were stopped after six on purpose, which the DFT code can call a failure.", "run_times": ["relaxations with a learned potential, and not DFT (77 atoms): 36 s on one shared H100.", "search for poses with the learned potential PET-MAD-S 1.6.0 and D3 (77 atoms): 960 s on 16 vCPUs (Intel Xeon).", "r²SCAN+rVV10 first steps from several poses in the DFT code, 2 runs (77 atoms): 956 to 1,062 s each on 8 vCPUs (AMD EPYC).", "r²SCAN+rVV10 relaxation, 3 runs (77 atoms): 332 to 1,059 s each on 8 vCPUs (AMD EPYC).", "r²SCAN+rVV10 single point, 2 runs (77 atoms): 369 to 752 s each on 8 vCPUs (AMD EPYC).", "rev-vdW-DF2 relaxation (77 atoms): 290 s on 8 vCPUs (AMD EPYC).", "rev-vdW-DF2 single point (77 atoms): 130 s on 8 vCPUs (AMD EPYC).", "vdW-DF2 relaxation (77 atoms): 548 s on 8 vCPUs (AMD EPYC).", "vdW-DF2 single point (77 atoms): 55 s on 16 vCPUs (AMD EPYC).", "run in the DFT code that needed more memory: 50 s on 8 vCPUs (AMD EPYC)."]}